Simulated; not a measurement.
{"formula": "BaMg2P2", "space_group": "P-3m1", "property": "point defect", "of": {"defect": "Al on Mg's site"}, "method": {"name": "r²SCAN+rVV10 supercell at one k-point, searched from several starting structures in PBEsol, corrected for its size, and set against HSE06's band edges", "program": "VASP 6.6.1, with our DFT code for the band edges and the permittivity, and pydefect 0.10.1 for the correction", "known_error": "Twenty donors' levels were 0.15 eV from measured ones on average, but the seven deeper than 0.1 eV were 0.4 off and the worst 1.4; formation energies were 0.5 eV off for Schottky and Frenkel pairs, nearly all in halides, and a like calculation of neutral oxygen vacancies was 0.8 eV off."}, "notes": ["Charges from +1 to −1 were calculated, in a supercell of 50 atoms whose images lie 10.7 Å apart. There, at one mean-value k-point, away from Γ, VASP relaxed ten defect structures with PBEsol, and then, with r²SCAN+rVV10, the best at each charge that the defect held. A relaxation stops, often at its first step in the second functional, once it is predicted to gain under 4 meV more in the first or 8 meV in the second, and that gain is counted. One that runs out of steps may have up to 50 meV left. The size correction (after Kumagai and Oba) uses a static permittivity of 13.3 to 15.6 by axis.", "Only the nearest neighbours are listed, so longer bonds may be left out.", "The remaining notes are on the crystal's structure and ground state.", "The gap in r²SCAN+rVV10 is typically 20 to 30% too narrow, by our tests."], "caution": "Some of these results are doubtful; see the notes after them.", "values": {"host_band_gap_eV": 1.79, "stable_charges": [1, 0], "transition_levels": [{"charges": "+1/0", "above_valence_band_eV": 1.76, "below_conduction_band_eV": 0.03, "kind": "shallow donor"}], "formation_energy_with_fermi_level_at_valence_band_top_eV": {"+1": -1.28, "0": 0.48}, "formation_energy_with_fermi_level_in_mid_gap_eV": -0.38, "growth_for_these_energies": {"favours_the_defect": "most", "chemical_potentials_from_elements_at_0_K_eV": {"Al": 0.0, "Mg": -0.53}, "in_equilibrium_with": ["elemental Al", "solid AlP from the Materials Project", "solid Ba₃Al₃P₅ from the Materials Project"]}}, "structure": {"cell": {"a": 4.354, "c": 7.581}, "sites": [["Ba", "1a", 0, 0, 0], ["Mg", "2d", "1/3", "2/3", 0.3772], ["P", "2d", "1/3", "2/3", 0.7231]], "relaxed_in": "r²SCAN+rVV10", "starting_structure": "a calculated one from the Materials Project"}, "ground_state": {"method": "r²SCAN+rVV10", "program": "our DFT code", "energy_above_hull_meV_per_atom": 0, "magnetic_order": "none"}, "notes_on_the_results": {"notes": ["Aligned by the mean electrostatic potential, HSE06's valence-band top lies 0.28 eV below r²SCAN+rVV10's, and its conduction-band bottom 0.11 eV above r²SCAN+rVV10's, whose gap is 1.40 eV with the supercell's settings. Unless it is said below, a deep level stays put while those edges move, so its depth changes by that edge's shift.", "The level (+1/0) is shallow: no deeper state of its electron was found by a search that began in PBEsol, and a hydrogen-like model with a calculated band mass of 0.41 free-electron masses binds it by roughly 0.028 eV.", "At a charge of +1, it has 4 P at 2.44 to 2.48 Å and 3 Mg at 3.14 Å, where Mg had 4 P at 2.63 Å and 3 Mg at 3.13 Å.", "At a charge of −1 the extra electrons spread widely from each of the search's usual starting structures that settled in PBEsol, whose conduction band lies too low. A DX centre isn't ruled out.", "With the Fermi level less than 1.28 eV above the valence-band top its energy is below zero, so it would form until it had pushed the Fermi level back."]}, "run_times": {"this_property": ["Our DFT code, r²SCAN single point, 2 runs (5 atoms): 5 s (81 k-points) and 7 s (375 k-points) on 4 vCPUs (AMD EPYC).", "Our DFT code, r²SCAN single point with band energies, 4 runs (5 atoms): from 4 s (81 k-points, bands at 12 k-points) to 7 s (81 k-points, bands at 68 k-points) on 4 vCPUs (AMD EPYC), summing to 23 s.", "Our DFT code, HSE06 single point (5 atoms, 144 k-points): 18 s on 16 vCPUs (AMD EPYC).", "Our DFT code, r²SCAN DFPT Γ-point phonons, permittivity and Born charges with their ground state (5 atoms, 144 k-points, further k-points of its own for the field's response): 20 s on 16 vCPUs (AMD EPYC).", "pydefect, finite-size charge corrections, 9 runs: 2 to 3 s each on 4 vCPUs, summing to 24 s.", "Its runs, timed or not, include those on the perfect crystal, and any on an element, but not those behind its hull of competing phases."]}}